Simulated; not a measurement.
{"formula": "TlBi5S8", "space_group": "Cm", "property": "relaxed structure and formation energy", "method": {"name": "r²SCAN+rVV10", "program": "dft"}, "notes": ["The values with spin–orbit coupling rest on a further run, with no atom moved. All the others leave it out. In our tests on four compounds of Pb, formation energies lay 0.12 eV per atom below measured enthalpies on average without the coupling, and 0.03 below with it.", "The hull is built from a list of measured and predicted phases of these elements, in the same method. Most of those were relaxed by a learned potential and then loosely by DFT, which in a few left the potential's cell as it was.", "Without spin–orbit coupling, which lowers free atoms of Tl, Pb, Bi and Po, the cohesive energy is too high.", "A label such as Bi1 counts that element's sites, in the structure's order.", "The formation energy is relative to hcp Tl, rhombohedral Bi and orthorhombic S₈.", "Our list of phases has no other structure of this formula, so none was compared.", "Its two gaps alone don't show whether spin–orbit coupling has inverted the bands.", "Without spin–orbit coupling, the gap in r²SCAN+rVV10 of a compound of Pb, Bi or Po can be far wider than the real one, as it is in PbTe and Bi₂Te₃.", "With spin–orbit coupling a gap in r²SCAN+rVV10 is usually too narrow, unless the bands are inverted, so it needn't be nearer the real one than the gap without."], "caution": "Some of these results are doubtful; see the notes after them.", "values": {"formation_energy_eV_per_atom": -0.405, "energy_above_hull_meV_per_atom": 62, "cohesive_energy_eV_per_atom": 3.24, "band_gap_eV": 1.2, "gap_is_direct": false, "least_direct_gap_eV": 1.35, "density_g_per_cm3": 6.19, "volume_Å3_per_atom": 28.87, "magnetic_order": "none", "formation_energy_with_spin_orbit_eV_per_atom": -0.275, "band_gap_with_spin_orbit_eV": 0.77, "least_direct_gap_with_spin_orbit_eV": 0.91, "dimensions_of_bonding": 3, "is_polar": true, "nearest_neighbours_Å": {"Bi–S": 2.71, "Tl–S": 3.04}, "neighbours": {"Tl": "5 S (1 at 3.04, 2 at 3.30 and 2 at 3.43 Å)", "Bi1 and Bi5": "6 S at 2.71 to 3.02 Å [BiS₆ octahedron, uneven bonds, angles 80 to 104°]", "Bi2, Bi3 and Bi4": "6 S at 2.72 to 2.96 Å [BiS₆ octahedron, angles 80 to 96°]", "S1": "4 Bi (2 at 2.79, 1 at 2.86 and 1 at 2.95 Å) and 1 Tl at 3.04 Å", "S2 and S7": "5 Bi at 2.74 to 3.02 Å", "S3": "3 Bi (2 at 2.72 and 1 at 2.75 Å)", "S4 and S6": "3 Bi at 2.76 to 2.87 Å and 2 Tl at 3.30 to 3.43 Å", "S5": "3 Bi (2 at 2.71 and 1 at 2.85 Å)", "S8": "4 Bi (2 at 2.78, 1 at 2.81 and 1 at 2.82 Å)"}, "shortest_distances_of_other_pairs_Å": {"Bi–Bi": 3.74, "Tl–Bi": 3.99}, "lowest_mixture_of_other_formulas": [{"formula": "Bi2S3", "space_group": "Pnma", "share_of_atoms": 0.714, "formation_energy_eV_per_atom": -0.454, "structure_is_from": "the Materials Project"}, {"formula": "TlBiS2", "space_group": "R-3m", "share_of_atoms": 0.286, "formation_energy_eV_per_atom": -0.502, "structure_is_from": "the Materials Project"}], "energy_above_that_mixture_meV_per_atom": 62}, "structure": {"cell": {"a": 20.796, "b": 4.015, "c": 10.006, "beta": 104.61}, "sites": [["Tl", "2a", 0, 0, 0], ["Bi", "2a", 0.1324, 0, 0.5388], ["Bi", "2a", 0.1798, 0, 0.9255], ["Bi", "2a", 0.4756, 0, 0.5787], ["Bi", "2a", 0.7691, 0, 0.2435], ["Bi", "2a", 0.8214, 0, 0.6363], ["S", "2a", 0.0503, 0, 0.74], ["S", "2a", 0.245, 0, 0.4432], ["S", "2a", 0.306, 0, 0.0959], ["S", "2a", 0.3996, 0, 0.7818], ["S", "2a", 0.5593, 0, 0.3933], ["S", "2a", 0.6383, 0, 0.0763], ["S", "2a", 0.7086, 0, 0.7439], ["S", "2a", 0.8946, 0, 0.4351]], "relaxed_in": "r²SCAN+rVV10", "before_relaxation": {"source": "a calculated one from the Alexandria database", "space_group": "Cm", "cell": {"a": 21.212, "b": 4.052, "c": 10.588, "beta": 106.73}, "sites": [["Tl", "2a", 0, 0, 0], ["Bi", "2a", 0.1374, 0, 0.5873], ["Bi", "2a", 0.1869, 0, 0.9573], ["Bi", "2a", 0.4784, 0, 0.6121], ["Bi", "2a", 0.7662, 0, 0.2827], ["Bi", "2a", 0.8226, 0, 0.6611], ["S", "2a", 0.0565, 0, 0.7675], ["S", "2a", 0.245, 0, 0.4814], ["S", "2a", 0.3066, 0, 0.1522], ["S", "2a", 0.4043, 0, 0.8028], ["S", "2a", 0.5628, 0, 0.4471], ["S", "2a", 0.643, 0, 0.0926], ["S", "2a", 0.7165, 0, 0.7843], ["S", "2a", 0.8936, 0, 0.4772]]}}, "notes_on_the_results": {"notes": ["DFT reaches this structure both by itself and after a learned potential has taken the relaxation's first steps. No distortion of lower symmetry was looked for, except any that an order of spins or orbitals brings, so the crystal may be unstable against one.", "The crystal's relaxation moved far from the starting structure.", "Through its 5 S, Tl shares a face with 1 Bi, edges with 2 Tl and 3 Bi, and corners with 7 Bi. Through its 6 S, each Bi shares faces with 0 to 1 Tl and 0 to 1 Bi, edges with 0 to 2 Tl and 4 to 6 Bi, and corners with 0 to 2 Tl and 4 to 6 Bi (Bi–S–Bi 123 to 138°).", "No moments survive from a start with parallel spins.", "The band gap is indirect, from a point near k = (1, 0.32, 0) to Γ. The least direct gap lies at Γ. Here k is in the reciprocal axes of the conventional cell."], "on_the_method": {"known_error": "On compounds with a large volume per atom in our tests, it missed measured formation enthalpies by 0.06 eV per atom and volumes by 1.7% on average. Its competing phases and elements may have used any of our builds. Put on one zero, their energies agreed within 0.13 meV per atom in nine of ten, but about one magnetic run in fifty ended in another state."}}, "run_times": {"relaxation_and_ground_state": ["The learned potential PET-MAD, first guess at the structure, which DFT may not use (14 atoms): 14 s on 4 vCPUs (Intel Xeon).", "r²SCAN+rVV10 single point, 3 runs (14 atoms): from 13 s (15 k-points) to 45 s (24 k-points, spin-polarised) on 4 vCPUs (Intel Xeon), summing to 1.7 min.", "r²SCAN+rVV10 relaxation, 4 runs (14 atoms): from 13 s (15 k-points, 6 steps) to 25 s (24 k-points, 13 steps) on 16 vCPUs (Intel Xeon), summing to 72 s.", "r²SCAN+rVV10 single point with band energies, 2 runs (14 atoms, 24 k-points): 10 s (bands at 20 k-points) and 37 s (bands at 77 k-points) on 16 vCPUs (Intel Xeon).", "r²SCAN+rVV10+SOC single point with band energies, 2 runs (14 atoms, 15 k-points): 24 s (bands at 12 k-points) and 30 s (with a search for the band edges over many further k-points) on 16 vCPUs (Intel Xeon).", "Together these used 54 vCPU-minutes."]}}